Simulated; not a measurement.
{"material": "amorphous Al₇₂Zr₂₈ oxide", "nominal_atomic_percent": {"Al": 27.27, "O": 62.12, "Zr": 10.61}, "how_its_cells_were_made": "The learned potential PET-MAD-S 1.6 cooled 6 melts of about 102 atoms (starting temperature 3500 to 4200 K) at 76 to 93 K/ps, with its pressure corrected to DFT's, to 45% of their starting temperature, and then to 300 K in a few ps. VASP, in r²SCAN+rVV10 without spin, then relaxed each glass's atoms and volume at 0 K. Springs kept the hot anions from pairing. So fast a quench leaves more disorder than a real glass has, and the composition may really crystallise or unmix.", "cells": 6, "density": {"method": "The volume that VASP's r²SCAN+rVV10 gave after the learned potential's quench.", "known_error": "It was 4% from the measured density (root mean square) in 45 oxide glasses and dense films.", "g_per_cm3": 3.94}, "thermal_conductivity": {"method": "Calculated by the harmonic theory of Allen and Feldman, in r²SCAN+rVV10 without spin, by our plane-wave PAW DFT code. That relaxed each cell's atoms again at its volume, to 0.003 eV/Å, and found its force constants by perturbation theory, at 500 eV and Γ. They were interpolated to 4×4×4 wavevectors, with the long-ranged forces of the Born charges. A mode's diffusivity sums its couplings to the others by the heat flux, and we gave that sum's delta function a Gaussian's standard deviation of 1.4 meV, which is four spacings of the lower half of the modes. The modes have Bose–Einstein statistics, and the structure is frozen at every temperature. Anharmonicity, the long free paths of sound waves, any electrons' heat and a film's interfaces are left out.", "known_error": "It usually reads low, and it failed its check on films. For about 55 bulk oxide glasses at room temperature, it gave a median 0.8 of the measured value, and 0.65 to 1.1 for eight in ten. About a quarter of those were measured as diffusivities, which we multiplied by our own heat capacities. For 19 oxide and nitride films the median was 0.8 too, but that range was 0.5 to 1.6, and it predicted the changes between one laboratory's films no better than assuming none. In–Zn and In–Ga–Zn oxides read 0.45 to 0.75, and no oxide of Hf or Zr could be checked. Other temperatures are nearly unchecked, and the cold values can be much lower still, as Si₃N₄'s was at 100 K.", "numerical_tests": "In tests on three to fourteen oxide cells each, other k-points, a higher cutoff or HSE06 moved the value at 300 K by under 2%. Twice the atoms moved Al₂O₃'s by 2%, and SiO₂'s by −1 ± 8%. VASP's force constants, with our own sum, agreed within 3% in two cells.", "cautions": ["Some of these results are doubtful; see the notes after them."], "at_300_k_w_per_m_k": 1.22, "its_standard_error_over_the_cells": 0.02, "by_cell_at_300_k_w_per_m_k": {"1": 1.24, "2": 1.2, "3": 1.28, "4": 1.23, "5": 1.26, "6": 1.13}, "thermal_diffusivity_at_300_k_mm2_per_s": 0.495, "by_temperature_w_per_m_k": {"100 K": 0.489, "150 K": 0.755, "200 K": 0.96, "250 K": 1.11, "300 K": 1.22, "400 K": 1.37, "500 K": 1.45, "600 K": 1.5}, "notes_on_the_results": {"cautions": ["In cell 3, halving or doubling the Gaussian changes the value at 100 K by 11%."]}}, "minimum_thermal_conductivity": {"method": "Cahill and Pohl's formula, for comparison, with the speeds of sound from Voigt's averages of VASP's r²SCAN+rVV10 elastic constants. For those a learned potential proposed how the ions follow a strain.", "known_error": "For about 75 oxides and nitrides, the value at 300 K was a median 1.0 times the measured one, and 0.7 to 1.6 for eight in ten. Such cells' Young's moduli average about a fifth under the measured ones, so the speeds are probably a tenth low.", "longitudinal_and_transverse_speeds_km_per_s": [7.14, 3.84], "at_300_k_w_per_m_k": 1.3, "at_high_temperature_w_per_m_k": 1.6}, "thermodynamics": {"method": "Our harmonic sums over the same r²SCAN+rVV10 modes of our DFT code, at constant volume.", "known_error": "They weren't checked against measurements. They leave out anharmonicity, expansion, the glass transition and the configurational entropy.", "heat_capacity_j_per_g_k": {"100 K": 0.195, "150 K": 0.335, "200 K": 0.455, "250 K": 0.552, "300 K": 0.626, "400 K": 0.727, "500 K": 0.787, "600 K": 0.824}, "vibrational_entropy_at_300_k_j_per_k_and_mole_of_atoms": 14.7, "zero_point_energy_mev_per_atom": 84.3}, "vibrations": {"method": "Our sums over the same harmonic r²SCAN+rVV10 modes and Allen–Feldman diffusivities of our DFT code, with the cells pooled. A participation ratio is 1 where all atoms share a mode's energy equally.", "known_error": "They weren't checked against measurements. In four cells of various glasses, VASP's wavenumbers agreed within about 5 cm⁻¹ (root mean square). So small a cell describes the lowest band poorly, and overstates a localised mode's participation ratio.", "columns": ["per cent of the modes", "their mean diffusivity in mm²/s", "per cent of the conductivity at 300 K", "their mean participation ratio at Γ", "per cent of the infrared intensity at Γ, by the Born charges of every cell"], "by_wavenumber_per_cm": {"0 to 100": [3.3, 1.056, 10.3, 0.23, 0.6], "100 to 200": [12.5, 0.623, 22.2, 0.35, 2.9], "200 to 300": [15.3, 0.536, 21.8, 0.46, 8.3], "300 to 400": [14.7, 0.477, 16.7, 0.48, 12.9], "400 to 500": [13.7, 0.44, 12.4, 0.44, 18.0], "500 to 600": [12.1, 0.373, 7.8, 0.4, 17.6], "600 to 700": [10.2, 0.291, 4.2, 0.34, 18.0], "700 to 800": [9.0, 0.279, 2.8, 0.27, 12.4], "800 to 900": [6.9, 0.27, 1.6, 0.2, 6.9], "900 to 1000": [2.2, 0.151, 0.2, 0.07, 2.0], "1000 to 1100": [0.2, 0.123, 0.0, 0.04, 0.4], "1100 to 1200": [0.1, 0.023, 0.0, 0.02, 0.2]}}, "dielectric_response": {"method": "Perturbation theory in r²SCAN+rVV10 by our DFT code, on a shifted 2×2×2 mesh, with the ions' part from the harmonic modes at Γ. One soft mode can dominate that part in a cell, so these are medians over every cell.", "known_error": "These weren't themselves checked against measurements. In 356 oxide cells both constants were a median 2% above those of a method in VASP, whose static constant erred by about 25% against measured oxides. That one was 1.6 to 1.8 times too high for five of nine films with much La or Zr, and only 0.4 to 0.6 of the four highest measured constants, those of Nb₂O₅, SrTa₂O₆, LaLuO₃ and a bismuth borate.", "electronic_dielectric_constant": 3.41, "static_dielectric_constant": 12.9, "mean_born_charges_e": {"Al": 2.87, "O": -2.07, "Zr": 4.72}}, "run_times": ["r²SCAN+rVV10 relaxation, perturbation theory with a field and Allen–Feldman sums in our DFT code, 6 runs (100 to 103 atoms): 339 to 448 s each on 16 vCPUs (AMD EPYC)."]}